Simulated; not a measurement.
{"material": "Ag(001) on LaOCl(001) (matlockite structure)", "family": "metal films on oxides and halides", "design": {"metal": "Ag(001)", "substrate": "LaOCl(001)"}, "interface": "Ag(001) on LaOCl(001) (matlockite structure)", "metal_structure": "fcc", "model": "A clean film on a clean face, at 0 K. It is strained to a common cell with at least six of its atoms to a layer, and never to a smaller one or a multiple of that, even where the two lattices match, so it usually meets the face at many different sites. The work of adhesion is the work to part them, or twice the metal's surface energy if that is less. The contact angle follows from it by the Young–Dupré equation.", "method": "r²SCAN+rVV10 with PAW at 450 eV, in the DFT code. The learned potential PET-MAD searched for the face's reconstruction and the film's placing, and DFT relaxed the lowest that it found, with the ceramic's lower half held and the film's outer layers rigid. There is no dipole correction. Each material's crystal and surface energy, and an insulator's band edges, were calculated once beforehand, and aren't among this design's timed runs.", "check_against_measurements": {"summary": "The work of adhesion was compared with published wetting, mostly read at second hand (Harding 1970, Ogino 1973, Li 1992, Gladkikh 2015, and others). Nearly all is of liquid drops, whose works were divided by 0.78, the median ratio of the liquids' measured tensions to the calculated surface energies. On 46 pairs, changes were 0.73 J/m² off, against 0.84 for predicting none, but changes of substrate alone were no better than predicting none, and Fe, Co and Ni on silica came out about 1 J/m² too low. So the least change is supported only for a change of metal. A single contact angle, fitted to all pairs, does better, at 0.60. Pairs that reacted in the laboratory were left out, though some are allowed here, such as Ti on MgO. The angle was not scored, and the height and the barrier are unchecked. Three pairs that were found later, on Y₂O₃ and BaTiO₃, were missed by 0.4 to 0.6 J/m², and leave those figures nearly as they are. Only 16 of the listed crystals were compared, so the rest are unchecked, as are films of Sb, Bi and compounds.", "properties": {"work of adhesion": {"bar": "missed, with an error in a change of 0.73 J/m² where at most 0.45 was allowed, and 73% of signs right where 80% were needed", "least_change_taken_as_resolved": "0.8 J/m²"}}, "failed": {"a work of adhesion's change between two substrates": "an error in a change of 0.68 J/m², against a bar of 0.45 and 0.60 for predicting no change"}}, "work_of_adhesion_J_per_m2": 0.43, "work_to_part_J_per_m2": 0.43, "work_to_part_before_sides_relax_J_per_m2": 0.43, "work_to_part_by_PET_MAD_J_per_m2": 0.21, "given_back_as_sides_relax_J_per_m2": {"film": 0.0, "ceramic": 0.01}, "contact_angle_degrees": 132, "metal_surface_energy_J_per_m2": 1.29, "ceramic_surface_energy_mean_of_both_faces_J_per_m2": 0.38, "first_layer_above_highest_ceramic_atom_angstrom": 2.78, "first_layer_to_nearest_ceramic_atom": {"Ag–Cl": {"least_angstrom": 2.86, "mean_angstrom": 3.24, "film_atoms": 10, "film_atoms_near_the_least": 4, "near_means_within_angstrom": 0.35}, "Ag–La": {"least_angstrom": 4.21, "mean_angstrom": 4.46, "film_atoms": 10, "film_atoms_near_the_least": 7, "near_means_within_angstrom": 0.35}, "Ag–O": {"least_angstrom": 5.35, "mean_angstrom": 5.48, "film_atoms": 10, "film_atoms_near_the_least": 10, "near_means_within_angstrom": 0.35}}, "in_the_top_angstrom_of_a_cell_of_the_bare_face": "1 Cl", "area_angstrom2": 84.1, "film_principal_strains": [0.0064, 0.0064], "angle_as_laid_between_film_shortest_in_plane_bond_and_face_shortest_repeat_degrees": 8.1, "k_mesh": [3, 3, 1], "electron_barrier_with_HSE06_edges_eV": 1.44, "ceramic_HSE06_gap_on_its_mesh_eV": 5.64, "barrier_range_over_the_middle_atoms_eV": 0.07, "barrier_definition": "The bulk's HSE06 conduction edge, lined up on the electrostatic potential at the slab's middle atoms, less the slab's r²SCAN+rVV10 Fermi level. The range is the span of those atoms' line-ups. That span is between single sites of a thin, relaxed slab, and isn't the mean's error. In 173 test designs the innermost atoms alone moved the mean by at most about 0.25 eV.", "bulk_HSE06_and_r2SCAN_edges_seconds_on_16_CPUs": 13, "crystals": ["LaOCl is indexed in P4/nmm, with a = 4.102 Å, c = 6.897 Å, as DFT relaxed it. It started from the Crystallography Open Database's entry 2101549, which PET-MAD relaxed first."], "structure_relaxed_by_PET_MAD": {"cell_angstrom": [[4.102, 8.203, 0.0], [-8.203, 4.102, 0.0], [0.0, 0.0, 32.032]], "elements": ["Cl", "Cl", "Cl", "Cl", "Cl", "La", "La", "La", "La", "La", "O", "O", "O", "O", "O", "O", "O", "O", "O", "O", "La", "La", "La", "La", "La", "Cl", "Cl", "Cl", "Cl", "Cl", "Cl", "Cl", "Cl", "Cl", "Cl", "La", "La", "La", "La", "La", "O", "O", "O", "O", "O", "O", "O", "O", "O", "O", "La", "La", "La", "La", "La", "Cl", "Cl", "Cl", "Cl", "Cl", "Ag", "Ag", "Ag", "Ag", "Ag", "Ag", "Ag", "Ag", "Ag", "Ag", "Ag", "Ag", "Ag", "Ag", "Ag", "Ag", "Ag", "Ag", "Ag", "Ag", "Ag", "Ag", "Ag", "Ag", "Ag", "Ag", "Ag", "Ag", "Ag", "Ag", "Ag", "Ag", "Ag", "Ag", "Ag", "Ag", "Ag", "Ag", "Ag", "Ag"], "positions_angstrom": [[-2.052, 4.1, 5.5], [-2.052, 8.202, 5.5], [-6.153, 4.1, 5.5], [2.05, 4.1, 5.5], [2.05, 8.202, 5.5], [-4.103, 6.151, 6.896], [-4.103, 10.253, 6.896], [-0.002, 2.05, 6.896], [-0.002, 6.151, 6.896], [-0.002, 10.253, 6.896], [-4.103, 4.1, 8.108], [-4.103, 8.202, 8.108], [4.1, 8.202, 8.108], [-0.002, 4.1, 8.108], [-0.002, 8.202, 8.108], [-2.052, 6.151, 8.108], [-2.052, 10.253, 8.108], [-6.154, 6.151, 8.108], [2.049, 6.151, 8.108], [-2.052, 2.05, 8.108], [-2.052, 4.1, 9.319], [-2.052, 8.202, 9.319], [-6.154, 4.1, 9.319], [2.049, 4.1, 9.319], [2.049, 8.202, 9.319], [-4.102, 6.152, 10.651], [-4.102, 10.254, 10.651], [0.0, 2.051, 10.651], [0.0, 6.152, 10.651], [-4.102, 2.051, 10.651], [-2.05, 4.1, 12.51], [-2.049, 8.206, 12.512], [-6.154, 4.102, 12.512], [2.053, 4.103, 12.512], [2.053, 8.201, 12.513], [-4.102, 6.149, 13.822], [-4.099, 10.253, 13.828], [0.006, 2.051, 13.825], [0.002, 6.156, 13.824], [0.004, 10.251, 13.825], [-4.1, 4.1, 15.059], [-4.1, 8.2, 15.062], [4.108, 8.205, 15.07], [0.009, 4.104, 15.057], [0.008, 8.204, 15.078], [-2.048, 6.154, 15.054], [-2.043, 10.251, 15.061], [-6.148, 6.15, 15.075], [2.054, 6.155, 15.069], [-2.043, 2.046, 15.061], [-2.044, 4.104, 16.244], [-2.054, 8.201, 16.256], [-6.147, 4.095, 16.258], [2.053, 4.106, 16.255], [2.061, 8.208, 16.264], [-4.076, 6.136, 17.666], [-4.08, 10.242, 17.657], [-0.019, 2.072, 17.68], [-0.026, 6.128, 17.676], [0.015, 10.275, 17.673], [-2.657, 11.602, 20.408], [-3.028, 8.717, 20.406], [-3.448, 5.848, 20.365], [0.207, 11.178, 20.37], [-5.543, 11.97, 20.416], [-5.915, 9.088, 20.415], [-6.336, 6.246, 20.412], [-0.187, 8.285, 20.414], [-8.791, 9.501, 20.377], [-5.129, 14.838, 20.371], [-0.99, 12.803, 22.406], [-1.408, 9.939, 22.423], [-1.83, 7.048, 22.409], [-2.239, 4.191, 22.375], [-3.882, 13.221, 22.423], [-4.285, 10.34, 22.43], [-4.688, 7.46, 22.421], [-6.75, 13.637, 22.414], [-7.169, 10.743, 22.425], [-7.583, 7.878, 22.415], [-2.646, 11.572, 24.494], [-3.056, 8.701, 24.494], [-3.466, 5.83, 24.494], [0.225, 11.162, 24.494], [-5.517, 11.982, 24.494], [-5.927, 9.111, 24.494], [-6.338, 6.24, 24.494], [-0.185, 8.291, 24.494], [-8.798, 9.521, 24.494], [-5.107, 14.853, 24.494], [-1.005, 12.802, 26.532], [-1.416, 9.931, 26.532], [-1.826, 7.06, 26.532], [-2.236, 4.189, 26.532], [-3.876, 13.213, 26.532], [-4.287, 10.342, 26.532], [-4.697, 7.47, 26.532], [-6.748, 13.623, 26.532], [-7.158, 10.752, 26.532], [-7.568, 7.881, 26.532]]}, "structure_relaxed_by_DFT": {"cell_angstrom": [[4.102, 8.203, 0.0], [-8.203, 4.102, 0.0], [0.0, 0.0, 32.032]], "elements": ["Cl", "Cl", "Cl", "Cl", "Cl", "La", "La", "La", "La", "La", "O", "O", "O", "O", "O", "O", "O", "O", "O", "O", "La", "La", "La", "La", "La", "Cl", "Cl", "Cl", "Cl", "Cl", "Cl", "Cl", "Cl", "Cl", "Cl", "La", "La", "La", "La", "La", "O", "O", "O", "O", "O", "O", "O", "O", "O", "O", "La", "La", "La", "La", "La", "Cl", "Cl", "Cl", "Cl", "Cl", "Ag", "Ag", "Ag", "Ag", "Ag", "Ag", "Ag", "Ag", "Ag", "Ag", "Ag", "Ag", "Ag", "Ag", "Ag", "Ag", "Ag", "Ag", "Ag", "Ag", "Ag", "Ag", "Ag", "Ag", "Ag", "Ag", "Ag", "Ag", "Ag", "Ag", "Ag", "Ag", "Ag", "Ag", "Ag", "Ag", "Ag", "Ag", "Ag", "Ag"], "positions_angstrom": [[-2.052, 4.1, 5.5], [-2.052, 8.202, 5.5], [-6.153, 4.1, 5.5], [2.05, 4.1, 5.5], [2.05, 8.202, 5.5], [-4.103, 6.151, 6.896], [-4.103, 10.253, 6.896], [-0.002, 2.05, 6.896], [-0.002, 6.151, 6.896], [-0.002, 10.253, 6.896], [-4.103, 4.1, 8.108], [-4.103, 8.202, 8.108], [4.1, 8.202, 8.108], [-0.002, 4.1, 8.108], [-0.002, 8.202, 8.108], [-2.052, 6.151, 8.108], [-2.052, 10.253, 8.108], [-6.154, 6.151, 8.108], [2.049, 6.151, 8.108], [-2.052, 2.05, 8.108], [-2.052, 4.1, 9.319], [-2.052, 8.202, 9.319], [-6.154, 4.1, 9.319], [2.049, 4.1, 9.319], [2.049, 8.202, 9.319], [-4.102, 6.152, 10.651], [-4.102, 10.254, 10.651], [0.0, 2.051, 10.651], [0.0, 6.152, 10.651], [-4.102, 2.051, 10.651], [-2.05, 4.1, 12.479], [-2.05, 8.204, 12.48], [-6.154, 4.102, 12.481], [2.052, 4.102, 12.481], [2.051, 8.201, 12.481], [-4.103, 6.152, 13.813], [-4.102, 10.254, 13.818], [0.002, 2.051, 13.815], [0.001, 6.155, 13.815], [0.001, 10.252, 13.815], [-4.103, 4.101, 15.024], [-4.103, 8.203, 15.03], [4.102, 8.204, 15.034], [0.002, 4.103, 15.024], [0.002, 8.204, 15.038], [-2.051, 6.154, 15.022], [-2.05, 10.253, 15.028], [-6.152, 6.152, 15.036], [2.051, 6.154, 15.036], [-2.049, 2.049, 15.028], [-2.049, 4.102, 16.238], [-2.054, 8.203, 16.244], [-6.151, 4.098, 16.245], [2.05, 4.104, 16.246], [2.055, 8.205, 16.25], [-4.088, 6.142, 17.578], [-4.089, 10.248, 17.6], [-0.011, 2.068, 17.594], [-0.02, 6.138, 17.588], [0.006, 10.269, 17.588], [-2.647, 11.593, 20.398], [-3.036, 8.703, 20.396], [-3.449, 5.834, 20.352], [0.217, 11.179, 20.356], [-5.538, 11.976, 20.404], [-5.921, 9.09, 20.402], [-6.335, 6.242, 20.385], [-0.189, 8.285, 20.387], [-8.797, 9.498, 20.357], [-5.13, 14.846, 20.358], [-0.998, 12.804, 22.369], [-1.412, 9.934, 22.381], [-1.825, 7.051, 22.369], [-2.237, 4.188, 22.347], [-3.88, 13.216, 22.384], [-4.286, 10.341, 22.395], [-4.693, 7.464, 22.38], [-6.752, 13.629, 22.374], [-7.164, 10.746, 22.384], [-7.577, 7.877, 22.373], [-2.647, 11.571, 24.42], [-3.057, 8.7, 24.42], [-3.467, 5.829, 24.42], [0.224, 11.161, 24.42], [-5.518, 11.981, 24.42], [-5.928, 9.11, 24.42], [-6.338, 6.239, 24.42], [-0.186, 8.29, 24.42], [-8.799, 9.52, 24.42], [-5.108, 14.852, 24.42], [-1.006, 12.801, 26.457], [-1.416, 9.93, 26.457], [-1.826, 7.059, 26.457], [-2.237, 4.188, 26.457], [-3.877, 13.211, 26.457], [-4.287, 10.34, 26.457], [-4.698, 7.469, 26.457], [-6.748, 13.622, 26.457], [-7.158, 10.75, 26.457], [-7.569, 7.88, 26.457]]}, "run_times": ["search of a film's placings with PET-MAD (100 atoms): 47 s on 16 vCPUs (AMD EPYC).", "r²SCAN+rVV10 relaxation of a slab, 5 runs (40 to 100 atoms): 25 to 243 s each on 16 vCPUs (AMD EPYC, Intel Xeon).", "r²SCAN+rVV10 levels of a slab (100 atoms): 95 s on 16 vCPUs (Intel Xeon)."]}